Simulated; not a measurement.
{"series": "The dislocations of Si, each in its lowest form found", "what_changes": "the dislocation", "about": "These values are gathered from the members' own records, and the series may have further members that aren't given here. A pair of members is compared in the methods that have both. The methods disagree on it if two put it in opposite orders, each by more than any stated margin, and it's otherwise too close to tell if one is within that margin. Signs are counted likewise. A percentage is null where the mean size is within the margin. Agreement between methods doesn't show that they're right.", "quantities": [{"quantity": "the excess energy in that array, in eV for each Å of line"}, {"quantity": "how far the array's Kohn–Sham gap lies below the crystal's, in eV", "members": [{"member": "30° Shockley partial", "r²SCAN": 0.18, "HSE06": 0.2, "dielectric-dependent r²SCAN hybrid": 0.19}, {"member": "90° Shockley partial", "note": "In HSE06 the lowest form narrows the gap by 61% more than the 0.17 eV measured on split dislocations (as quoted by Brohl et al., 1990), and its empty level is 121% deeper than the measured 0.082 eV (a median, mostly from Seibt et al., 2009).", "r²SCAN": 0.26, "HSE06": 0.27, "dielectric-dependent r²SCAN hybrid": 0.27}, {"member": "Frank partial of interstitial type", "r²SCAN": 0.51, "HSE06": 0.54, "dielectric-dependent r²SCAN hybrid": 0.54}, {"member": "Frank partial of vacancy type", "note": "A core is split or spread over 9 Å, so its parts lie nearer to the other dislocation than its middle does, and its energy depends on this cell more than a compact one's.", "r²SCAN": 0.46, "HSE06": 0.49, "dielectric-dependent r²SCAN hybrid": 0.49}, {"member": "perfect screw dislocation", "note": "A core is split or spread over 8 Å, so its parts lie nearer to the other dislocation than its middle does, and its energy depends on this cell more than a compact one's. The lowest form here is split into two 30° partials, side by side, and in r²SCAN is 0.077 eV/Å (18%) below the glide-set core. ", "r²SCAN": 0.33, "HSE06": 0.34, "dielectric-dependent r²SCAN hybrid": 0.34}, {"member": "perfect 60° dislocation", "r²SCAN": 0.64, "HSE06": 0.66, "dielectric-dependent r²SCAN hybrid": 0.66}, {"member": "Lomer edge dislocation", "note": "So whatever happens over about 5 Å from a core may owe more to the cell than to a lone dislocation. ", "r²SCAN": 0.44, "HSE06": 0.45, "dielectric-dependent r²SCAN hybrid": 0.46}], "agreement": {"margin": 0.03, "HSE06 against r²SCAN": {"on_each_member's_sign": {"agree": 7, "disagree": 0}, "on_each_pair's_order": {"agree": 20, "disagree": 0, "too_close_to_tell": 1}, "mean_difference": 0.0186, "mean_absolute_difference_as_percent_of_the_mean_size": 4.6, "mean_absolute_difference_in_changes_between_members_as_percent_of_their_mean_size": 5.5}, "dielectric-dependent r²SCAN hybrid against r²SCAN": {"on_each_member's_sign": {"agree": 7, "disagree": 0}, "on_each_pair's_order": {"agree": 20, "disagree": 0, "too_close_to_tell": 1}, "mean_difference": 0.0186, "mean_absolute_difference_as_percent_of_the_mean_size": 4.6, "mean_absolute_difference_in_changes_between_members_as_percent_of_their_mean_size": 5.5}}}]}